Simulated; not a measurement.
{"material": "amorphous Al₃₉Hf₃₂Zr₂₉ oxide", "family": "amorphous high-κ oxides", "design": {"base": "Hf", "second": "Zr", "second_percent": 29, "third": "Al", "third_percent": 39, "fourth": null, "fourth_percent": 0, "nitrogen": 0}, "nominal_atomic_percent": {"Al": 13.9, "Hf": 11.41, "O": 64.35, "Zr": 10.34}, "method": "One cell of this glass, which learned potentials quenched from the melt and DFT then relaxed. One cell's values scatter about the glass's. Springs kept the hot anions from pairing. So fast a quench leaves more disorder than a real glass has, and the composition may really crystallise or unmix. VASP then calculated the cells in r²SCAN+rVV10 at one k-point, without spin. A cell counts as relaxed if no force is over 0.15 eV/Å. A learned potential proposes how the ions follow a strain or a field, and directions in which it slides are pinned. That can leave one cell's modulus a fifth too high. The moduli are Voigt's averages, an upper bound. Neighbours are counted within 1.32 times the cation's usual distance to its three nearest anions, and their means are over the cations. The mean bond length averages each kind of bond's median. The formation energy is from the elements' crystals and molecules, whose runs had their own cutoff and k-meshes, with no correction. The electrons' responses are plain r²SCAN's. The spectrum is of independent electrons on a finer mesh, with the empty bands raised by HSE06's shift. Tauc's line is fitted where α is 30,000 to 200,000 per cm, and no gap is given where it ends well below the cells' lowest transitions. The index is at 633 nm, from ε∞ in a finite field, with that spectrum's dispersion.", "check_against_measurements": {"summary": "Against measurements on dense films and bulk glasses of oxides and oxynitrides, this method's mean error, and its root-mean-square error in a change, were: density 1% low and 5% (45 cases); Young's modulus 18% low and 21% (29 cases); index 1% high and 3% (34 cases); dielectric constant κ 3% low and 37% (76 cases); Tauc gap 13% low and 23% (31 cases, and 1 with no value). Over amorphous materials of all sorts, they were 1% high and 2% for 50 bond lengths, and 1% high and 13% for 53 coordination numbers. No formation energy or thermal conductivity was compared.", "properties": {"density": {"bar": "met", "least_change_taken_as_resolved": "12%"}, "Young's modulus": {"bar": "missed, with an error in a change of 21% (23% among films), against a bar of 11% and 64% for predicting no change", "least_change_taken_as_resolved": "26%"}, "refractive index": {"bar": "missed, with an error in a change of 4.1% among films, against a bar of 3.5% and 19% for predicting no change", "least_change_taken_as_resolved": "7%"}, "dielectric constant κ": {"bar": "missed, with an error in a change of 37% (45% among films), against a bar of 15% and 90% for predicting no change", "least_change_taken_as_resolved": "57%"}, "Tauc gap": {"bar": "missed, with an error in a change of 23%, against a bar of 9% and 39% for predicting no change", "least_change_taken_as_resolved": "26%"}, "mean bond length": {"bar": "missed, with an error in a change of 2.7% among films, against a bar of 2% and 22% for predicting no change", "least_change_taken_as_resolved": "4%"}, "mean coordination number": {"bar": "missed, with an error in a change of 13% (15% among films), against a bar of 10% and 69% for predicting no change", "least_change_taken_as_resolved": "17%"}}}, "atoms_in_the_cell": {"Al": 14, "Hf": 11, "O": 63, "Zr": 10}, "density_g_per_cm3": 6.063, "youngs_modulus_gpa": 116.556, "mean_coordination": 5.486, "mean_bond_length_angstrom": 2.005, "formation_energy_ev_per_atom": -3.505, "static_dielectric_constant": 17.519, "refractive_index": 1.981, "tauc_gap_ev": 5.432, "bulk_modulus_gpa": 126.769, "shear_modulus_gpa": 43.273, "electronic_dielectric_constant": 3.819, "hse06_gap_between_levels_at_gamma_ev": 5.087, "failures": [], "structure_from_the_learned_potential": {"cubic_cell_side_angstrom": 10.532, "positions_angstrom": {"Al": [[2.746, 6.689, 3.18], [4.703, 4.614, 4.311], [0.155, 6.788, 4.054], [1.413, 2.468, 9.875], [2.779, 9.283, 6.772], [0.283, 4.983, 9.704], [0.182, 4.555, 2.177], [4.73, 8.777, 4.825], [7.448, 1.832, 8.574], [9.03, 7.107, 0.701], [9.281, 2.298, 0.332], [3.878, 3.822, 7.074], [8.728, 8.068, 8.216], [6.943, 3.584, 6.135]], "Hf": [[9.776, 4.886, 6.94], [2.164, 6.121, 6.231], [5.484, 7.223, 2.317], [8.603, 1.55, 3.541], [3.851, 4.667, 0.013], [8.356, 8.899, 2.962], [1.188, 7.855, 9.197], [1.259, 10.247, 4.417], [4.171, 1.307, 8.508], [0.498, 10.213, 1.321], [7.312, 0.077, 6.27]], "O": [[1.738, 9.24, 0.034], [10.265, 3.785, 0.593], [3.248, 9.93, 5.135], [4.625, 0.833, 2.712], [3.839, 6.015, 1.732], [0.135, 6.597, 10.386], [0.398, 5.369, 5.222], [5.356, 5.698, 9.751], [4.232, 3.357, 8.832], [6.394, 8.021, 4.233], [1.871, 7.859, 7.286], [10.389, 2.944, 6.612], [9.697, 1.252, 1.696], [9.274, 4.57, 8.883], [4.305, 3.075, 1.066], [3.35, 5.703, 4.528], [4.772, 0.681, 10.367], [9.515, 3.635, 3.362], [2.35, 1.613, 4.402], [9.022, 7.338, 4.267], [9.169, 6.83, 6.999], [1.123, 6.104, 2.694], [1.809, 1.467, 0.668], [2.015, 1.791, 8.38], [1.167, 10.294, 6.503], [0.866, 5.616, 7.985], [7.476, 7.32, 1.85], [3.959, 7.985, 3.433], [7.195, 2.69, 2.466], [4.282, 3.06, 3.742], [3.371, 10.005, 8.26], [4.128, 2.04, 6.613], [5.181, 8.828, 1.273], [1.549, 7.723, 4.617], [8.665, 0.943, 7.608], [4.269, 8.013, 6.366], [9.379, 5.795, 1.963], [8.066, 4.877, 5.634], [5.316, 4.202, 5.924], [1.903, 4.198, 10.041], [9.437, 8.791, 1.116], [10.13, 8.985, 8.667], [5.634, 10.289, 5.255], [7.289, 2.078, 5.256], [7.627, 1.901, 10.312], [6.071, 5.389, 3.458], [7.341, 4.648, 0.599], [6.56, 6.251, 7.449], [8.162, 7.071, 9.616], [10.31, 1.79, 9.515], [2.043, 10.502, 2.563], [8.384, 10.266, 4.614], [10.445, 1.349, 4.529], [10.385, 9.441, 3.191], [1.55, 3.516, 2.778], [7.39, 0.106, 2.334], [6.127, 0.906, 7.897], [7.6, 8.735, 6.971], [2.345, 3.906, 6.095], [7.202, 3.459, 7.892], [3.212, 7.333, 9.599], [3.611, 5.548, 7.481], [5.49, 8.646, 9.12]], "Zr": [[7.276, 5.214, 9.223], [4.374, 1.306, 4.811], [6.039, 1.29, 1.385], [2.91, 2.016, 2.268], [7.755, 4.688, 2.503], [7.527, 6.944, 5.721], [4.821, 7.101, 8.159], [0.993, 3.157, 4.765], [4.019, 9.18, 10.293], [0.181, 1.154, 7.556]]}}, "structure_relaxed_by_dft": {"cubic_cell_side_angstrom": 10.528, "positions_angstrom": {"Al": [[2.749, 6.714, 3.177], [4.698, 4.636, 4.293], [0.157, 6.795, 4.05], [1.426, 2.445, 9.853], [2.809, 9.296, 6.781], [0.232, 4.959, 9.696], [0.16, 4.564, 2.185], [4.753, 8.802, 4.817], [7.451, 1.81, 8.577], [9.017, 7.092, 0.71], [9.291, 2.278, 0.344], [3.882, 3.833, 7.063], [8.715, 8.054, 8.217], [6.927, 3.581, 6.139]], "Hf": [[9.769, 4.885, 6.914], [2.152, 6.122, 6.22], [5.487, 7.269, 2.308], [8.62, 1.535, 3.556], [3.766, 4.772, 10.483], [8.399, 8.867, 2.986], [1.186, 7.803, 9.189], [1.284, 10.238, 4.42], [4.175, 1.331, 8.505], [0.525, 10.193, 1.33], [7.316, 0.07, 6.27]], "O": [[1.742, 9.204, 0.033], [10.217, 3.793, 0.61], [3.277, 9.946, 5.145], [4.638, 0.881, 2.692], [3.836, 6.089, 1.721], [0.113, 6.568, 10.394], [0.389, 5.365, 5.203], [5.358, 5.704, 9.737], [4.198, 3.377, 8.82], [6.399, 8.026, 4.218], [1.938, 7.854, 7.302], [10.398, 2.945, 6.606], [9.707, 1.228, 1.705], [9.253, 4.537, 8.848], [4.134, 3.194, 1.029], [3.347, 5.717, 4.521], [4.729, 0.709, 10.378], [9.488, 3.603, 3.369], [2.358, 1.615, 4.397], [9.02, 7.323, 4.299], [9.145, 6.82, 6.997], [1.124, 6.112, 2.691], [1.781, 1.446, 0.664], [2.026, 1.752, 8.366], [1.201, 10.275, 6.507], [0.839, 5.658, 7.979], [7.47, 7.349, 1.832], [3.964, 8.007, 3.443], [7.193, 2.63, 2.438], [4.266, 3.087, 3.729], [3.396, 10.001, 8.281], [4.168, 2.057, 6.603], [5.189, 8.939, 1.313], [1.562, 7.712, 4.633], [8.667, 0.941, 7.599], [4.332, 8.056, 6.374], [9.347, 5.793, 2.002], [8.055, 4.867, 5.641], [5.315, 4.229, 5.907], [1.841, 4.185, 9.982], [9.465, 8.766, 1.133], [10.138, 8.953, 8.658], [5.665, 10.315, 5.196], [7.301, 2.082, 5.258], [7.64, 1.851, 10.316], [6.059, 5.406, 3.431], [7.344, 4.641, 0.591], [6.544, 6.254, 7.449], [8.159, 7.048, 9.614], [10.306, 1.805, 9.494], [2.067, 10.49, 2.568], [8.418, 10.251, 4.636], [10.454, 1.331, 4.55], [10.416, 9.404, 3.206], [1.52, 3.521, 2.779], [7.436, 0.051, 2.365], [6.128, 0.881, 7.902], [7.586, 8.728, 6.974], [2.344, 3.912, 6.1], [7.16, 3.431, 7.895], [3.206, 7.266, 9.646], [3.605, 5.559, 7.476], [5.489, 8.628, 9.181]], "Zr": [[7.256, 5.193, 9.213], [4.383, 1.328, 4.787], [6.098, 1.15, 1.38], [2.915, 2.054, 2.239], [7.73, 4.639, 2.505], [7.5, 6.937, 5.724], [4.809, 7.112, 8.162], [1.001, 3.143, 4.764], [3.994, 9.198, 10.31], [0.184, 1.14, 7.537]]}}, "run_times": ["melt and quench on the learned potential PET-MAD-S 1.6 (with VASP's single points, to correct its pressure), 6 runs (98 to 101 atoms): 4,342 to 7,848 s each on 4 vCPUs (AMD EPYC, Intel Xeon).", "r²SCAN+rVV10 relaxation in VASP, 6 runs (98 to 101 atoms): 207 to 671 s each on 16 vCPUs (AMD EPYC, Intel Xeon).", "r²SCAN response to a field in VASP, 4 runs (98 to 101 atoms): 1,337 to 1,699 s each on 16 vCPUs (AMD EPYC, Intel Xeon).", "r²SCAN+rVV10 force constants in VASP, 4 runs (98 to 101 atoms): 608 to 865 s each on 16 vCPUs (AMD EPYC, Intel Xeon).", "r²SCAN+rVV10 elastic constants in VASP, 6 runs (98 to 101 atoms): 956 to 2,404 s each on 16 vCPUs (AMD EPYC).", "HSE06 levels in VASP, 4 runs (98 to 101 atoms): 151 to 313 s each on 16 vCPUs (AMD EPYC, Intel Xeon).", "r²SCAN optical spectrum in VASP, 4 runs (98 to 101 atoms): 554 to 1,059 s each on 16 vCPUs (AMD EPYC, Intel Xeon)."]}